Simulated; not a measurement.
{"formula": "K2HfF6", "space_group": "Fm-3m", "property": "band gap under pressure", "method": {"name": "r²SCAN, from cells of slightly less and more volume with the shape and atoms relaxed, at 0 K", "program": "dft", "known_error": "In our tests of r²SCAN on nine mostly stiff crystals without moments, the gap's dE/d ln V was on average 1.0 eV from the measured one and its dE/dP 7 meV per GPa, though a soft crystal's error per GPa can be many times that."}, "notes": ["The slopes leave out spin–orbit coupling, which can change them.", "The remaining notes are on the crystal's structure and ground state.", "A real form can lie above another if it is made at high pressure or temperature. DFT can also misrank two forms, as r²SCAN puts rutile above anatase, and hcp Co above bcc.", "The gap of a halide in r²SCAN is typically 25 to 35% too narrow, by our tests."], "values": {"gap_slope_with_pressure_meV_per_GPa": 202, "gap_slope_with_log_volume_eV": -3.61, "least_direct_gap_slope_with_log_volume_eV": -3.61, "hydrostatic_bulk_modulus_GPa": 17.9}, "structure": {"cell": {"a": 8.506}, "sites": [["K", "8c", 0.25, 0.25, 0.25], ["Hf", "4a", 0, 0, 0], ["F", "24e", 0.2342, 0, 0]], "relaxed_in": "r²SCAN", "starting_structure": "a calculated one from the Materials Project"}, "ground_state": {"method": "r²SCAN", "program": "dft", "energy_above_hull_meV_per_atom": 92, "band_gap_eV": 8.07, "band_gap_with_spin_orbit_eV": 8.06, "magnetic_order": "none"}, "notes_on_the_results": {"notes": ["With 2% less and more volume (steps of 0.02 in ln V), and the shape and atoms relaxed, the pressure changes by +0.38 and −0.33 GPa, which is a bulk modulus of 17.9 GPa.", "The r²SCAN gap changes by +73 meV when squeezed and by −71 meV when stretched, so dE/d ln V is −3.61 eV and dE/dP is 202.1 meV per GPa.", "The gap stays direct, so the least direct gap has nearly the same slope.", "The remaining notes are on the crystal's structure and ground state.", "The crystal lies 92 meV per atom above another structure of this formula, one from the Materials Project in space group C2/c."]}, "run_times": {"this_property": ["r²SCAN relaxation in a fixed cell, 3 runs (9 atoms, 6×6×6 k-mesh): from 7 s (1 step) to 13 s (3 steps) on 4 vCPUs (AMD EPYC), summing to 32 s.", "r²SCAN single point with band energies, 3 runs (9 atoms, 4×4×4 k-mesh, bands at 22 k-points): 6 s each on 4 vCPUs (AMD EPYC), summing to 18 s.", "Together these used 3.3 vCPU-minutes."]}}